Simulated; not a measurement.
{"formula": "YCuAsO", "space_group": "P4/nmm", "property": "band gap", "method": {"name": "HSE06, without phonons or spin–orbit coupling", "program": "dft", "known_error": "In our tests HSE06 closed several narrow gaps, of up to 0.3 eV, and an optical one of 0.75 eV. A zero can also be false where the real crystal has a lower symmetry."}, "notes": ["The calculation keeps the crystal's symmetry, so it could miss a gap that needs orbitals or charges to order, or atoms to pair.", "The remaining notes are on the crystal's structure and ground state.", "r²SCAN binds monovalent Cu in oxides too weakly against divalent Cu and the metal, by about 0.1 eV for each Cu atom in our test against measurement. So it makes Cu₂O unstable against CuO and Cu, though the real one is stable."], "values": {"band_gap_eV": 0.0}, "structure": {"origin_choice": 2, "cell": {"a": 3.885, "c": 8.622}, "sites": [["Y", "2c", 0.25, 0.25, 0.3719], ["Cu", "2a", 0.75, 0.25, 0], ["As", "2c", 0.25, 0.25, 0.8316], ["O", "2b", 0.75, 0.25, 0.5]], "relaxed_in": "r²SCAN", "starting_structure": "a calculated one from the Open Quantum Materials Database"}, "ground_state": {"method": "r²SCAN", "program": "dft", "energy_above_hull_meV_per_atom": 23, "band_gap_eV": 0.0, "magnetic_order": "none"}, "run_times": {"this_property": ["HSE06 single point with band energies (8 atoms, 128 k-points, bands at 5 k-points): 71 s on 16 vCPUs (AMD EPYC).", "HSE06 single point (8 atoms, 128 k-points): 25 s on 16 vCPUs (AMD EPYC).", "Together these used 26 vCPU-minutes."]}}